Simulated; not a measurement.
{"formula": "PbZrO3", "space_group": "R-3c", "property": "phonon spectrum", "method": {"name": "harmonic phonons by finite displacements in r²SCAN", "program": "Our DFT code for the forces and phonopy 4.13 for the interpolation, with our own scripts for the force constants and sums", "known_error": "In our tests of r²SCAN, 11 of 136 crystals with a measured structure had an imaginary mode, and in 7 crystals whose lowest mode was at 20i to 73i cm⁻¹, VASP's lay within 9 cm⁻¹ of it."}, "notes": ["The force constants are from frozen waves at 4 distinct wavevectors, on a superlattice that is at least 11 Å across.", "The LO–TO splitting is from Born charges and ε∞ found by perturbation theory in our DFT code with r²SCAN.", "The zone's boundary is listed only where a wave doubles the cell.", "The dispersion's lines are in the reciprocal axes of the conventional cell, and run from Γ up to the wave that doubles the primitive cell. A point with * is interpolated, which is least sure for the lowest branches, and can make a real mode imaginary. At ζ = 0 the longitudinal modes have their shift for that direction.", "A negative frequency is an imaginary one.", "Wavevectors q are in the reciprocal axes of the conventional cell.", "The vibrations are calculated without spin–orbit coupling, which can shift them with such heavy atoms.", "The remaining notes are on the crystal's structure and ground state.", "The gap in r²SCAN is typically 20 to 30% too narrow, by our tests.", "With spin–orbit coupling a gap in r²SCAN is usually too narrow, so it needn't be nearer the real one than the gap without."], "caution": "Some of these results are doubtful; see the notes after them.", "values": {"has_imaginary_modes": true, "most_imaginary_frequency_cm-1": -80, "most_imaginary_at": "Γ", "highest_frequency_cm-1": 781, "optical_frequencies_at_gamma_cm-1": [-80, -29, -29, 19, 31, 31, 110, 110, 172, 172, 177, 190, 190, 252, 276, 291, 291, 297, 302, 333, 333, 463, 489, 489, 538, 538, 781], "frequencies_at_zone_boundary_cm-1": {"q = (1/2, 0, 1/2)": [-62, -62, 20, 20, 55, 55, 70, 70, 146, 146, 181, 181, 212, 212, 230, 230, 246, 246, 264, 264, 294, 294, 411, 411, 505, 505, 515, 515, 728, 728], "q = (0, 1/2, 1)": [-54, 16, 23, 47, 48, 58, 95, 104, 107, 127, 132, 180, 181, 215, 219, 245, 256, 256, 274, 279, 303, 316, 411, 429, 460, 469, 482, 543, 693, 752], "q = (0, 0, 3/2)": [43, 43, 49, 49, 49, 49, 127, 127, 127, 127, 202, 202, 230, 230, 230, 230, 258, 258, 290, 290, 290, 290, 366, 366, 515, 515, 515, 515, 724, 724]}, "dispersion_cm-1": {"(ζ, 0, 0)": {"ζ = 0": [-80, -29, -29, 0, 0, 0, 19, 31, 108, 110, 110, 172, 177, 179, 190, 252, 276, 282, 291, 297, 302, 333, 333, 388, 463, 489, 538, 538, 650, 781], "ζ = 3/4*": [-18, 29, 37, 39, 52, 66, 89, 118, 134, 140, 154, 199, 203, 215, 219, 237, 249, 260, 262, 281, 294, 312, 390, 398, 480, 509, 517, 522, 699, 747], "ζ = 3/2": [-54, 16, 23, 47, 48, 58, 95, 104, 107, 127, 132, 180, 181, 215, 219, 245, 256, 256, 274, 279, 303, 316, 411, 429, 460, 469, 482, 543, 693, 752]}, "(ζ, ζ, 0)": {"ζ = 0": [-80, -29, -29, 0, 0, 0, 19, 31, 108, 110, 110, 172, 177, 179, 190, 252, 276, 282, 291, 297, 302, 333, 333, 388, 463, 489, 538, 538, 650, 781], "ζ = 1/3*": [-63, 17, 34, 43, 56, 61, 64, 121, 129, 138, 159, 174, 184, 202, 229, 238, 249, 265, 277, 281, 290, 298, 415, 418, 470, 487, 507, 523, 727, 728], "ζ = 1/2": [-54, 16, 23, 47, 48, 58, 95, 104, 107, 127, 132, 180, 181, 215, 219, 245, 256, 256, 274, 279, 303, 316, 411, 429, 460, 469, 482, 543, 693, 752]}, "(0, 0, ζ)": {"ζ = 0": [-29, -29, 0, 0, 0, 19, 31, 31, 94, 110, 110, 172, 172, 190, 190, 252, 276, 291, 291, 297, 302, 333, 333, 338, 489, 489, 538, 538, 626, 781], "ζ = 1/8*": [-30, -30, 9, 9, 17, 19, 35, 35, 94, 110, 110, 172, 172, 191, 191, 251, 275, 291, 291, 294, 305, 333, 333, 339, 489, 489, 538, 538, 627, 781], "ζ = 3/4*": [25, 29, 29, 40, 40, 62, 89, 89, 121, 121, 126, 188, 188, 224, 224, 248, 254, 276, 277, 277, 324, 324, 337, 360, 492, 492, 535, 535, 657, 769], "ζ = 3/2": [43, 43, 49, 49, 49, 49, 127, 127, 127, 127, 202, 202, 230, 230, 230, 230, 258, 258, 290, 290, 290, 290, 366, 366, 515, 515, 515, 515, 724, 724]}}, "density_of_states": {"bin_width_cm-1": 40, "percent_of_modes": [6, 11, 6, 8, 8, 9, 12, 9, 1, 2, 5, 3, 7, 4, 0, 0, 1, 2, 3, 1], "percent_imaginary": 5.6}, "mean_frequency_cm-1": null, "zero_point_energy_meV_per_atom": null, "vibrational_entropy_J_per_K_mol_atoms": null, "isochoric_heat_capacity_J_per_K_mol_atoms": null}, "structure": {"cell": {"a": 5.864, "c": 14.259}, "sites": [["Pb", "6a", 0, 0, 0.25], ["Zr", "6b", 0, 0, 0], ["O", "18e", 0.4346, 0, 0.25]], "relaxed_in": "r²SCAN", "starting_structure": "a calculated one from the Open Quantum Materials Database"}, "ground_state": {"method": "r²SCAN", "program": "our DFT code", "energy_above_hull_meV_per_atom": 50, "magnetic_order": "none"}, "notes_on_the_results": {"notes": ["There are imaginary modes at 3 of the 4 wavevectors that were calculated. The lowest calculated mode is 80i cm⁻¹ at Γ. It has 61% of its kinetic energy on O and 31% on Pb, and moves the atoms mostly along c. O moves furthest. So the crystal would distort at 0 K, unless zero-point motion prevents it. Heat can make such a structure stable, which harmonic phonons can't show.", "The optical frequencies at Γ are without the shift of the longitudinal modes, which takes none above the highest.", "The sums over the modes don't count as values, since they need every mode to be real. With every imaginary mode, which is 5.6% of all, taken as a real one of the same size, the sums over the zone give a mean frequency of 260 cm⁻¹, a zero-point energy of 48.4 meV per atom, and at 298 K an entropy of 30.6 and a heat capacity of 21.1 J/(K·mol of atoms). The lowest gap in the spectrum runs from 429 to 460 cm⁻¹.", "The remaining notes are on the crystal's structure and ground state.", "Another structure of this formula, a measured one (COD 2003071) in space group Pbam, lies 16 meV per atom below the crystal."]}, "run_times": {"this_property": ["Our DFT code, r²SCAN single point, 9 runs (10 atoms, 128 k-points): 9 to 24 s each on 4 vCPUs (AMD EPYC), summing to 3.1 min.", "Our DFT code, r²SCAN single point, 21 runs (20 atoms, 64 k-points): 10 to 18 s each on 16 vCPUs (AMD EPYC), summing to 4.6 min.", "Our DFT code, r²SCAN DFPT permittivity and Born charges with their ground state (10 atoms, 4×4×4 k-mesh, further k-points of its own for the field's response): 19 s on 4 vCPUs (AMD EPYC).", "phonopy, phonon spectrum and thermal properties from given force constants (10 atoms): 2 s on 4 vCPUs (AMD EPYC).", "phonopy, phonon density of states from given force constants (10 atoms): 1 s on 4 vCPUs (AMD EPYC).", "phonopy, phonon dispersion from given force constants (10 atoms): 1 s on 4 vCPUs (AMD EPYC).", "Together these used 87 vCPU-minutes."]}}